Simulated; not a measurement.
{"formula": "CeMn4Al8", "space_group": "I4/mmm", "property": "magnetic ordering temperature, exchange couplings and magnons", "method": {"name": "r²SCAN linear response, with a classical Monte Carlo", "program": "The DFT code and UppASD 6.0.2"}, "notes": ["The spins are turned slightly, with all the electrons free to relax, and the energy is mapped on E = −Σ J e·e over pairs of unit vectors, so a positive J favours parallel spins.", "The response is on a k-mesh of 250 points, with 272 empty bands and a smearing of 0.1 eV.", "The Curie–Weiss temperature is much rougher than an ordering temperature, and can have the wrong sign where couplings compete.", "The remaining notes are on the crystal's structure and ground state.", "r²SCAN leaves the 4f electron of trivalent Ce at the Fermi level, which can make an insulator a metal. A partly filled 4f shell has several states in r²SCAN, and a calculation can end in one that is up to 0.1 eV per atom above the lowest.", "r²SCAN can give a metal moments that are too large, or that the real one lacks, and can choose the wrong order."], "caution": "Some of these results are doubtful; see the notes after them.", "values": {"neel_temperature_K": null}, "structure": {"cell": {"a": 8.974, "c": 5.103}, "sites": [["Ce", "2a", 0, 0, 0], ["Mn", "8f", 0.25, 0.25, 0.25], ["Al", "8i", 0.3446, 0, 0], ["Al", "8j", 0.2768, 0.5, 0]], "relaxed_in": "r²SCAN", "starting_structure": "a calculated one from the Materials Project"}, "ground_state": {"method": "r²SCAN", "program": "dft", "energy_above_hull_meV_per_atom": 1, "magnetic_order": "antiferromagnetic"}, "notes_on_the_results": {"notes": ["Because of the f moments of Ce, none of the figures below is given as a value.", "In this calculation it is a metal. Its spins are Mn 2.51 μB, with what they induce around them. The moment on Ce (0.60 μB) counts as induced, and not as a spin. Spin–orbit coupling is left out, and the functional describes the f moments of Ce badly, so what follows may be far from the truth.", "The chief couplings in meV, each with the first atom's number of such neighbours and how their spins lie: Mn–Mn −32.0 (2 at 2.55 Å, opposed), −20.9 (4 at 4.49 Å, opposed), −37.7 (2 at 5.10 Å, parallel), +17.3 (4 at 5.16 Å, parallel), +2.8 (4 at 5.16 Å, parallel), +10.0 (2 at 6.35 Å, parallel), −3.8 (2 at 6.35 Å, parallel), +8.9 (2 at 6.84 Å, opposed), −2.7 (6 at 6.84 Å, opposed). They are chosen by strength, number and nearness, and the strongest left out is Mn–Mn +10.3 (4 at 8.14 Å, parallel), +1.3 (4 at 8.14 Å, parallel).", "All of one atom's couplings add up to: Mn +228 meV. In such a sum each counts as positive where it favours this order. The model fades them out between 7 and 14 Å, and each sum is of the faded ones, though the chief couplings are given whole. Couplings that aren't listed change these sums markedly. In the model, parallel spins lie 178 meV per spin above this order, with the structure held.", "In the model this order is stable against every small turn, so no spiral, canting or other order lies lower.", "In a classical Monte Carlo (UppASD) it orders at 660 K, against 883 K in mean field. Couplings that oppose this order cancel 37% of those that favour it. The Monte Carlo's figure is sensitive to errors in that share. The Curie–Weiss temperature is −493 K.", "Magnons, by UppASD's linear spin-wave theory without anisotropy: their band is 289 meV wide, and long waves travel at 82 km/s in the fastest direction and 41 in the slowest. The higher magnons would be broadened by the electrons' spin flips."]}, "run_times": {"this_property": ["r²SCAN single point (26 atoms, 54 k-points, spin-polarised, light settings): 45 s on 4 vCPUs (AMD EPYC).", "r²SCAN single point with exchange couplings (26 atoms, 250 k-points, spin-polarised): 75 min on 16 vCPUs (AMD EPYC).", "UppASD, classical Heisenberg Monte Carlo temperature scan with the model's ground state and spin waves (8 spins and 856 couplings per cell, supercells of some thousands of spins): 27 s on 16 vCPUs (Intel Xeon).", "Together these used 20 vCPU-hours."]}}